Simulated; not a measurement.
{"formula": "K2Mg2AsP", "space_group": "P4mm", "property": "point defect", "of": {"defect": "Co on Mg's site"}, "method": {"name": "DD-RSH-CAM supercell at one k-point, with the atoms held where r²SCAN+rVV10 left them after a search in PBEsol, and corrected for its size", "program": "VASP 6.6.1, with our DFT code for the band gap and the permittivities, and pydefect 0.10.1 for the correction", "known_error": "Only four levels of V to Ni in semiconductors were checked, which were 0.5 eV from measured ones on average and up to 1.2."}, "notes": ["Charges from +3 to −3 were calculated, in a supercell of 48 atoms whose images lie 11.8 Å apart. There, at one mean-value k-point, away from Γ, VASP relaxed 38 defect structures with PBEsol, and then, with r²SCAN+rVV10, the best at each charge that the defect held. A relaxation stops, often at its first step in the second functional, once it is predicted to gain under 4 meV more in the first or 8 meV in the second, and that gain is counted. One that runs out of steps may have up to 50 meV left. The size correction (after Kumagai and Oba) uses a static permittivity of 8.2 to 11.2 by axis.", "Where Co has a partly filled d or f shell, its levels are less sure, since its structures and spins come from semilocal functionals, and a hybrid too can misplace such a shell.", "Only the nearest neighbours are listed, so longer bonds may be left out.", "The remaining notes are on the crystal's structure and ground state.", "The gap in r²SCAN+rVV10 is typically 20 to 30% too narrow, by our tests."], "caution": "Some of these results are doubtful; see the notes after them.", "values": {"host_band_gap_eV": 2.69, "stable_charges": [0], "transition_levels": []}, "structure": {"cell": {"a": 4.481, "c": 7.607}, "sites": [["K", "1a", 0, 0, 0], ["K", "1b", 0.5, 0.5, 0.2791], ["Mg", "2c", 0.5, 0, 0.645], ["As", "1a", 0, 0, 0.4495], ["P", "1b", 0.5, 0.5, 0.8278]], "relaxed_in": "r²SCAN+rVV10", "starting_structure": "a calculated one from the Open Quantum Materials Database"}, "ground_state": {"method": "r²SCAN+rVV10", "program": "our DFT code", "energy_above_hull_meV_per_atom": 2, "magnetic_order": "none"}, "notes_on_the_results": {"notes": ["VASP then ran DD-RSH-CAM on five of the defect's structures and on the perfect cell, with the atoms held. Those are the states that were stable in r²SCAN or might become so, with any other spin that lay lowest in PBEsol but that neither of the two could hold, and the hybrid hasn't tested any other charge. The valence-band top is the perfect cell's highest level, moved by r²SCAN's step from its k-point to the true top, and the gap of 2.7 eV is DD-RSH-CAM's by our DFT code. DD-RSH-CAM's share of exact exchange falls from 100% at short range to 18% at long range, which is the inverse of the crystal's electronic permittivity, and is half way between at 0.4 Å.", "The defect is neutral at every Fermi level, with no level found in the gap. No positive state was found to be stable in the gap (though the crossing (+1/0) lies only 0.09 eV inside the valence band). No negative state was found to be stable in the gap (though the crossing (0/−1) lies only 0.46 eV inside the conduction band).", "Counting from the valence-band top, the study from r²SCAN+rVV10's energies, in HSE06's gap of 2.3 eV, has (+1/0) at 0.31 eV; (0/−1) at 1.71 eV. That puts (+1/0) 1.96 eV and (0/−1) 0.56 eV below HSE06's conduction-band bottom.", "At a charge of 0, with three unpaired electrons and 99% of the atoms' spin on one Co, it has 2 P at 2.49 Å, 2 As at 2.63 Å and 4 Mg at 3.13 Å, where Mg had 2 P at 2.64 Å, 2 As at 2.69 Å and 4 Mg at 3.17 Å.", "At a charge of +1, DD-RSH-CAM leaves a force of 0.8 eV/Å, net of any in the perfect cell, on an atom of a localised state that misses being stable by 0.09 eV, so that state might gain up to some tenths of an eV by relaxing.", "In r²SCAN another spin lay about as low at a charge of +1. The hybrid may not have been run with that spin, so such a charge may be more stable than it seems here."]}, "run_times": {"this_property": ["Our DFT code, r²SCAN DFPT permittivity and Born charges with their ground state (6 atoms, 100 k-points, further k-points of its own for the field's response): 42 s on 4 vCPUs (Intel Xeon).", "Our DFT code, RPA@r²SCAN dielectric matrix at one q-point with its ground state (6 atoms, 4 k-points, 637 empty bands, 150 eV screening cutoff): 10 s on 16 vCPUs (Intel Xeon).", "Our DFT code, DD-RSH-CAM single point (6 atoms, 75 k-points): 11 s on 16 vCPUs (AMD EPYC).", "Our DFT code, DD-RSH-CAM's screened stand-in single point with band energies (6 atoms, 75 k-points, bands at 1 k-point): 28 s on 16 vCPUs (Intel Xeon).", "Our DFT code, r²SCAN single point, 2 runs (6 atoms): 7 s (75 k-points) and 12 s (294 k-points) on 4 vCPUs (Intel Xeon).", "Our DFT code, r²SCAN single point with band energies, 3 runs (6 atoms): from 5 s (128 k-points, bands at 4 k-points) to 18 s (75 k-points, bands at 64 k-points) on 4 vCPUs, summing to 29 s.", "Our DFT code, HSE06 single point with band energies (6 atoms, 75 k-points, bands at 2 k-points): 14 s on 16 vCPUs (AMD EPYC).", "Our DFT code, r²SCAN DFPT Γ-point phonons, permittivity and Born charges with their ground state (6 atoms, 100 k-points, further k-points of its own for the field's response): 39 s on 4 vCPUs (AMD EPYC).", "pydefect, finite-size charge corrections, 48 runs: 2 to 3 s each on 4 vCPUs (AMD EPYC), summing to 1.8 min.", "Its runs, timed or not, include those on the perfect crystal, and the semilocal search for the defect's structures."]}}